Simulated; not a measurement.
{"formula": "C4H6BCrF5N2", "space_group": "C2/c", "property": "magnetic ground state among collinear orders", "method": {"name": "r²SCAN+rVV10", "program": "dft", "known_error": "On insulators without a U in our tests, it told rightly whether a magnet has a net moment or is an antiferromagnet in 124 of 135, missed measured ordered moments by 0.4 μB on average, and gave an order to 9 of 22 that really have none. Its competing phases and elements may have used one too. Put on one zero, their energies agreed within 0.13 meV per atom in nine of ten, but about one magnetic run in fifty ended in another state."}, "notes": ["The moments are spins alone, and a site's is that within a sphere whose radius is about 0.4 of its atom's shortest bond.", "Without a U, the gap in r²SCAN+rVV10 of a compound with moments on an open d shell can be several times too narrow."], "caution": "Some of these results are doubtful; see the notes after them.", "structure": {"cell": {"a": 11.542, "b": 9.941, "c": 7.103, "beta": 91.32}, "sites": [["Cr", "4a", 0, 0, 0], ["B", "4e", 0, 0.3082, 0.25], ["C", "8f", 0.1668, 0.3239, 0.7541], ["C", "8f", 0.2423, 0.1089, 0.1421], ["N", "8f", 0.1666, 0.0581, 0.061], ["H", "8f", 0.0928, 0.3092, 0.8444], ["H", "8f", 0.141, 0.3844, 0.6323], ["H", "8f", 0.1985, 0.2261, 0.7082], ["F", "4e", 0, 0.9201, 0.25], ["F", "8f", 0.0503, 0.2247, 0.3918], ["F", "8f", 0.0865, 0.3867, 0.1732]], "relaxed_in": "r²SCAN+rVV10", "starting_structure": "a calculated one from the Open Quantum Materials Database"}, "values": {"magnetic_order": "antiferromagnetic", "kind_of_order_is_decided_in_this_method": true, "net_moment_μB_per_formula_unit": 0.0, "site_moments_μB": {"Cr": [2.98, -2.98]}, "list_of_orders": [{"order": "the ground state's order (spins opposed in all of the Cr–Cr pairs at 3.55 Å and none at 7.62 Å)", "energy_meV_per_magnetic_atom": -4.2}, {"order": "spins opposed in all of the Cr–Cr pairs at 3.55 Å and all at 7.62 Å", "energy_meV_per_magnetic_atom": -4.2}, {"order": "spins opposed in half of the Cr–Cr pairs at 3.55 Å and all at 7.62 Å", "energy_meV_per_magnetic_atom": -2.0}, {"order": "spins opposed in half of the Cr–Cr pairs at 3.55 Å and none at 7.62 Å", "energy_meV_per_magnetic_atom": -2.0}, {"order": "parallel spins", "energy_meV_per_magnetic_atom": 0}]}, "ground_state": {"method": "r²SCAN+rVV10", "program": "dft", "energy_above_hull_meV_per_atom": 231}, "notes_on_the_results": {"notes": ["By their coarse meshes of k-points, the list's energies can be several meV off.", "Spins are opposed in all of the Cr–Cr pairs at 3.55 Å. The spins form alternating (001) layers, 3.6 Å apart.", "This is the lowest state found from seven collinear starts. The list's distances and energies, per Cr, are from rougher runs with fewer k-points, on the structure relaxed from parallel spins. With the two compared states relaxed and with the full k-points, this state lies 4.3 meV per Cr below parallel spins. The list leaves out further states, from −0.1 up."]}}